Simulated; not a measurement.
{"formula": "Rb2PdC2", "space_group": "P-3m1", "property": "lattice thermal conductivity", "of": {"temperature_K": 600}, "method": {"name": "the phonons' Boltzmann equation with three-phonon, four-phonon and isotope scattering, and wave-like tunnelling between branches, on forces from r²SCAN", "program": "The DFT code, phono3py 4.13 and FourPhonon 1.3, with our own scripts for the force constants", "known_error": "In our tests near 300 K, some in PBEsol, crystals that were too anharmonic for this method or had imaginary modes came out at 0.3 to 4 times the measured value."}, "notes": ["Wavevectors q are in the reciprocal axes of the conventional cell.", "The remaining notes are on the crystal's structure and ground state.", "In an intermetallic compound, boride, carbide or silicide of a transition metal, the gap in r²SCAN can be too wide as well as too narrow."], "caution": "Some of these results are doubtful; see the notes after them.", "values": {"conductivity_W_per_m_K": null}, "structure": {"cell": {"a": 5.386, "c": 5.267}, "sites": [["Rb", "2d", "1/3", "2/3", 0.2834], ["Pd", "1a", 0, 0, 0], ["C", "2c", 0, 0, 0.3801]], "relaxed_in": "r²SCAN", "starting_structure": "a measured one from the Crystallography Open Database"}, "ground_state": {"method": "r²SCAN", "program": "dft", "energy_above_hull_meV_per_atom": 0, "magnetic_order": "none"}, "notes_on_the_results": {"notes": ["The conductivity isn't settled, since the calculation gives its phonons a mean width of 10.4% of their frequencies, which is too wide for the method, whose limit is 8%. That width may be the method's error, since the crystal has stiff bonds, with phonons up to 1862 cm⁻¹, and where such bonds swing, as in a molecular ion, this method can overstate four-phonon scattering. Without four-phonon scattering, whose calculated rates are unsure once they are so high, the mean width would be 4.4%. The fitted force constants give no imaginary phonon.", "The solution itself came to 2.78 W/(m K), as a mean over directions. That and the figures below may be far off, and count as no values. In our tests, crystals that were too anharmonic mostly came out at 0.4 to 0.9 times their measured conductivities, but CuI at 4 times. The force constants were fitted to the forces in 114 randomly displaced supercells, with Born charges found by perturbation theory with r²SCAN.", "By direction, the solution came to 0.81 W/(m K) in the plane of a and b, and 6.73 along c.", "The heat capacity is 1.45 MJ/(m³ K). In displacements as large as classical thermal motion's, the cubic forces are 28% of the harmonic ones. The strongest bonds set that figure, which says little of a loosely held atom. Over all the modes, most of which carry little heat, the phonons' widths are on average 10.4% of their frequencies, and would be 4.4% without four-phonon scattering. Four-phonon collisions make 30% of the scattering of those that carry the heat.", "Half of the heat is carried by phonons below 64 cm⁻¹, and nine tenths below 224, in a spectrum that reaches 1862 and whose widest gap runs from 568 to 1837. Half is carried by free paths of over 7.7 nm, in modes that hold 3.0% of the heat capacity. Half is carried by phonons that are faster than 6.6 km/s, and half by those that live longer than 1.7 ps. These medians follow whichever modes still carry the heat, so more scattering can raise them. Those figures are of the mean over directions. In the worst one, half of the heat is carried by modes that hold 1.3% of the heat capacity, and the carriers' velocities have a median component that way of 1.3 km/s, and their lifetimes a median of 3.1 ps. In the best, those are 1.6%, 7.4 km/s and 1.2 ps.", "By frequency, in steps of 50 cm⁻¹ from zero, the shares of the heat are 17, 40, 20, 12, 4 and 4%, with 4% above 300. By branch, counted from the lowest at each wavevector, the first 6 carry 5, 6, 13, 23, 7 and 2%, and the other 9 together 44%.", "These are the 8 modes with the largest shares of the heat on this mesh of 2,535 wavevectors, each with its number of equivalent wavevectors, its frequency, speed and lifetime, and their joint share: branch 3 at q = (4/13, 4/13, 1/15), ×12, 55 cm⁻¹, 8.6 km/s, 2.8 ps, 1.4%; branch 3 at q = (5/13, 3/13, 1/15), ×12, 55 cm⁻¹, 8.6 km/s, 2.8 ps, 1.4%; branch 3 at q = (1/13, 0, 0), ×6, 17 cm⁻¹, 3.1 km/s, 25 ps, 1.4%; branch 4 at q = (2/13, 5/13, 1/15), ×12, 56 cm⁻¹, 8.7 km/s, 2.7 ps, 1.4%; branch 4 at q = (1/13, 5/13, 1/15), ×12, 57 cm⁻¹, 9.2 km/s, 2.4 ps, 1.4%; branch 4 at q = (2/13, 4/13, 1/15), ×12, 57 cm⁻¹, 9.0 km/s, 2.5 ps, 1.4%; branch 4 at q = (3/13, 3/13, 1/15), ×12, 57 cm⁻¹, 8.5 km/s, 2.8 ps, 1.4%; branch 4 at q = (2/13, 3/13, 1/15), ×12, 57 cm⁻¹, 8.8 km/s, 2.6 ps, 1.4%. The modes nearest Γ also stand for the longer waves that the mesh misses, so their shares, and those of the lowest frequencies, depend on the mesh. The four-phonon rates are sampled at random, so the lifetime and share of a mode that is scattered mostly that way can be far off.", "It would be 1% higher with one isotope of each element, and 4% lower by relaxation times, which treat every collision as resisting the flow. Tunnelling between modes gives 11% of it, or 0.29 W/(m K), which is left out of the shares of the heat above. Our own correction for the longest sound waves, which phono3py's mesh samples poorly, gives 2% of the conductivity. In grains of 100 nm, whose walls scatter every phonon, it is 2.53 W/(m K), or 91% as much. That includes 0.29 W/(m K) of tunnelling, which was calculated again with the walls' scattering added to the modes' widths. Of the heat in those grains, tunnelling aside, half is carried below 72 cm⁻¹ and nine tenths below 232, and the lowest three branches carry 22%. With tunnelling, the conductivity within such a grain is 0.72 W/(m K) along a, 0.72 along b and 6.15 along c. Tunnelling isn't calculated again for the mean value with one isotope of each element, but is held at 0.29 W/(m K). No value is given without four-phonon scattering, since it came out over three times as high or unphysical, as can happen where a mode has almost no three-phonon decay on the mesh.", "By the fitted force constants, the lowest optical mode at Γ is 39 cm⁻¹, moving the atoms mostly along c, with 46% of its kinetic energy on Pd, 43% on Rb and 11% on C; and the lowest mode of the waves that double the cell, at M, is 28 cm⁻¹, moving the atoms mostly along c, with 79% of its kinetic energy on Pd and 18% on C. Under 40 cm⁻¹ the fit can be off by tens of cm⁻¹, and can hide a weak instability. A mode can be low because its atoms are heavy, so these shares needn't show which atom is held most loosely.", "At 600 K its phonons are strongly damped. Heat then also shifts their frequencies, which is left out, and can change the value by a third or more. The widths and the four-phonon share may be too high, and the conductivity too low, since the crystal has stiff bonds, with phonons up to 1862 cm⁻¹, and where such bonds swing, as in a molecular ion, this method can overstate four-phonon scattering.", "A separate calculation of its harmonic spectrum, by frozen waves, found no imaginary mode at its own wavevectors."]}, "run_times": {"this_property": ["Drawing of randomly displaced supercells: 1 s on 4 vCPUs (AMD EPYC).", "r²SCAN single point, 90 runs: from 11 s (20 atoms, 12 k-points) to 23 s (30 atoms, 9 k-points) on 4 vCPUs (AMD EPYC), summing to 26 min.", "r²SCAN single point, 28 runs (30 atoms): from 7 s (12 k-points) to 18 s (3×3×3 k-mesh) on 16 vCPUs (AMD EPYC), summing to 4.9 min.", "r²SCAN DFPT permittivity and Born charges with their ground state (5 atoms, 5×5×5 k-mesh, 8×8×8 k-mesh for the density and further k-points of its own for the field's response): 55 s on 4 vCPUs (AMD EPYC).", "phono3py and FourPhonon, phonon Boltzmann transport with three-phonon scattering and randomly sampled four-phonon processes, after a fit of force constants to given forces (5 atoms, 2,535 three-phonon q-points): 4.4 min on 16 vCPUs (AMD EPYC).", "Together these used 4.3 vCPU-hours."]}}